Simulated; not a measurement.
{"formula": "C13H15FN2O2", "space_group": "C2/c", "property": "orbital make-up of the electronic states", "method": {"name": "r²SCAN+rVV10, with Löwdin's projections of the states", "program": "our DFT code", "known_error": "In our tests on 61 crystals, our DFT code and VASP agreed within 0.05 eV on a centre and 1 point on a share nine times in ten, but another choice of orbitals often changes a share by 10 to 60% of itself, and typically moves a centre by 0.1 eV, or by 0.3 for an early metal's d and 0.7 for a metal's p."}, "notes": ["Our DFT code projects the states on free atoms' orbitals, made orthogonal by Löwdin's method, and our own script averages over energy, so counts and shares are approximate.", "A shell's centre is the mean energy of the middle 80% of its filled states, over all its element's atoms, and its marks are the means around their 10% and 90% points. Its count includes its share of the bonds, so a formally empty shell has one too.", "Energies are from the valence-band top, and states are counted down to −12 eV. A shell may have gaps between its marks, so its centre is a mean and needn't be a level. Weight in a distant band can pull a mark far out, and the centre too.", "The shares of the highest filled and the lowest empty state are means over any states that are degenerate with them. Those within 0.3 eV can differ, since a flatter band nearby can outweigh that state.", "The rest of the states lies in shells that aren't named, such as most elements' outer s, or in no orbital, as between the atoms.", "The remaining notes are on the crystal's structure and ground state.", "In a crystal of molecules, the gap in r²SCAN+rVV10 was typically 35 to 45% narrower than by G₀W₀ in our tests."], "caution": "Some of these results are doubtful; see the notes after them.", "structure": {"cell": {"a": 16.16, "b": 10.165, "c": 7.373, "beta": 109.39}, "sites": [["C", "4e", 0, 0.1231, 0.25], ["C", "8f", 0.0706, 0.088, 0.8709], ["C", "8f", 0.0731, 0.0511, 0.3753], ["C", "8f", 0.1413, 0.1616, 0.9913], ["C", "8f", 0.1489, 0.1132, 0.5003], ["C", "8f", 0.2133, 0.0979, 0.1128], ["C", "8f", 0.2176, 0.0403, 0.6168], ["H", "4e", 0, 0.7458, 0.25], ["H", "8f", 0.0474, 0.3067, 0.3493], ["H", "8f", 0.0688, 0.4305, 0.6159], ["H", "8f", 0.071, 0.5028, 0.4334], ["H", "8f", 0.1372, 0.2682, 0.9866], ["H", "8f", 0.1532, 0.2197, 0.5045], ["H", "8f", 0.2244, 0.4123, 0.2869], ["H", "8f", 0.2323, 0.3466, 0.792], ["O", "8f", 0.1031, 0.4381, 0.5292], ["N", "4e", 0, 0.2533, 0.25], ["N", "4e", 0, 0.848, 0.25], ["F", "4e", 0, 0.5894, 0.25]], "relaxed_in": "r²SCAN+rVV10", "starting_structure": "a measured one from the Crystallography Open Database"}, "values": {"filled_shells": {"C 2p": {"electrons_per_atom": 2.7, "centre_eV": -5.06, "lower_mark_eV": -9.6, "upper_mark_eV": -1.3}, "H 1s": {"electrons_per_atom": 0.6, "centre_eV": -6.49, "lower_mark_eV": -9.7, "upper_mark_eV": -3.6}, "O 2p": {"electrons_per_atom": 5.0, "centre_eV": -4.01, "lower_mark_eV": -7.8, "upper_mark_eV": -1.9}, "N 2p": {"electrons_per_atom": 3.8, "centre_eV": -6.12, "lower_mark_eV": -10.4, "upper_mark_eV": -1.0}, "F 2p": {"electrons_per_atom": 5.7, "centre_eV": -3.42, "lower_mark_eV": -5.7, "upper_mark_eV": -2.7}}, "shares_within_0.3_eV_of_the_valence_band_top_percent": {"C 2p": 68, "N 2p": 31, "the rest": 1}, "shares_within_0.3_eV_of_the_conduction_band_bottom_percent": {"C 2p": 76, "N 2p": 20, "the rest": 4}, "shares_of_the_highest_filled_state_percent": {"C 2p": 72, "N 2p": 27, "the rest": 1}, "shares_of_the_lowest_empty_state_percent": {"C 2p": 74, "N 2p": 21, "the rest": 4}}, "ground_state": {"method": "r²SCAN+rVV10", "program": "our DFT code", "energy_above_hull_meV_per_atom": 121, "magnetic_order": "none"}, "notes_on_the_results": {"notes": ["What a shell has below the lowest energy that is counted, as in the 2s bands of N, O and F, is left out, so its count can be short. That limit may run through a band here, so the marks and centres of N 2p may depend on it.", "The remaining notes are on the crystal's structure and ground state.", "Its volume ends 6% smaller than in the measured structure from which it began. The calculation leaves out thermal and zero-point expansion."]}, "run_times": {"this_property": ["Our DFT code, r²SCAN+rVV10 single point with density of states (66 atoms, 36 k-points, 392-point k-mesh for the density of states): 64 s on 16 vCPUs (AMD EPYC)."]}}